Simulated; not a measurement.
{"material": "A free film of anatase (I4₁/amd) TiO2 with (101) faces, 4 layers of cations thick, in a 2×1 cell, at its crystal's own lattice, with 2 × (H2O taken up) on each face of the cell", "series": ["A free film of anatase (I4₁/amd) TiO2 with (101) faces, 4 layers of cations thick, in a 2×1 cell, at its crystal's own lattice, with n × (H2O taken up) on each face of the cell. What changes is the number n.", "A free film of anatase (I4₁/amd) TiO2 with (101) faces, 4 layers of cations thick, in a 2×1 cell, at its crystal's own lattice, with both faces ended alike. What changes is the ending."], "method": "Plane-wave PAW DFT in VASP 6.6.1, with static nuclei and a 600 eV cutoff, on a neutral periodic film of Ti16O36H8 with 14 Å of vacuum and a dipole correction. It was cut from the crystal's r²SCAN+rVV10 structure (indexed on a cell of 3.775, 3.775 and 9.530 Å at 90.0°, 90.0° and 90.0°), with a face of 7.549 × 5.462 Å at 69.8°. Energies are on a 1×3 k-mesh that is shifted off Γ. Levels are on a 2×2 one with Γ, which can miss a band's edge, and so are HSE06's energies, as differences from r²SCAN+rVV10's. One-shot HSE06 is HSE06's energy and levels on r²SCAN+rVV10's orbitals, without self-consistency. There is no vibrational energy, substrate or electrode. The learned potential PET-MAD, with an electrostatic term of ours, relaxed 808 arrangements of a face on 2 cuts of the crystal, with the inside held, and then 64 whole films. With its steps, r²SCAN+rVV10 relaxed 6 structures, and this is the lowest that keeps the phase. The others ended +0.09, +0.10, +0.18, +0.18 and +0.21 eV from it. No larger cell was searched, and no other phase unless the film fell into it. Its cations were cut only as they can be in the face's smallest cell. Every atom was free, with no symmetry. The other functionals' values are single points on that structure and on its crystal's. By our own marks, a film keeps its phase if at most a twentieth of its middle layers' bonds break, as few are new, and as vectors they lie within 0.35 Å of the crystal's on average. A bond that moves by over 1.2 Å counts as broken.", "known_errors": ["r²SCAN+rVV10's adsorption energies of water, with no vibrations, against 10 heats measured on oxides' powders: 39% off on average (our mark is 25%), and 10 are too large in size; the changes between them are 59% off (mark 50%), and 26 of 33 go the right way. This missed our marks.", "r²SCAN+rVV10's adsorption energies of water and ammonia, with no vibrations, against 6 from thermal desorption off single faces of TiO2 and MgO: 24% off on average (our mark is 25%), and 5 are too large in size; the changes between them are 40% off (mark 50%), and 6 of 6 go the right way. This met our marks.", "r²SCAN+rVV10's surface energies with water, against 7 measured on powders: 62% off on average (our mark is 25%), and 0 are too large in size; the changes between them are 92% off (mark 50%), and 13 of 17 go the right way. This missed our marks.", "The crystals' ionisation energies in HSE06, one-shot or self-consistent, against 9 from photoemission on oxides and GaN: 7% off on average (our mark is 10%), and 3 are too large in size; the changes between them are 71% off (mark 50%), and 24 of 27 go the right way. This missed our marks.", "A search with twice the effort, from another seed, found a lower form, by over 0.02 J/m², in 3 of 34 films with an ending or moved ions that keep their phase. The largest gain was 0.09 J/m², or 8% of their mean surface energy.", "The records give the forms so found, but a film with no such start may have missed as much.", "With hydrogen on the faces, the levels depend on which of several nearly tied arrangements is lowest. In 33 of our first 94 watered films with several forms, those within 0.1 eV of each other differed by over 0.5 eV in the vacuum's step, and by up to 1.9 eV, or 30% of an ionisation energy.", "In PBEsol, Quantum ESPRESSO's energies for each area differ from VASP's by 1.1% on average, in 82 of our bare films.", "On average over the 83 of our bare TiO2 films that had both, one-shot HSE06 differs from self-consistent HSE06 by 1.2% in the energy for each area, -0.04 eV (-0.4%) in the ionisation energy and +0.40 eV (+10.1%) in the gap.", "All these functionals put the anatase, brookite and α-PbO₂-type crystals under rutile, but calorimetry has the first two 27 and 7 meV per cation over it (Ranade et al., 2002), so comparisons of TiO2's phases are biased against rutile."], "thickness_at_the_crystal's_density_nm": 1.4, "r²SCAN+rVV10_phase": "Of the 60 bonds that its middle has as cut, it has broken 0, and it has made 0 new. As vectors they lie 0.07 Å from the crystal's. The coordination there is 5.9. So it keeps its phase.", "energies": {"about": "The film's energy over that of its crystal and the gases, for the area of its two faces, so it's their mean. The cell takes up 4 H2O, as free molecules at 0 K.", "surface_energy_J_per_m2": {"r²SCAN+rVV10": 0.015, "r²SCAN": -0.05, "PBEsol": -0.077, "LDA": -0.129, "one-shot HSE06": 0.015}, "the_compound's_usual_phase": "rutile (P4₂/mnm)", "the_film's_energy_over_that_phase's_crystal_and_the_gases_meV_per_cation": {"r²SCAN+rVV10": 0.2, "r²SCAN": -57.6, "PBEsol": -86.7, "LDA": -74.7, "one-shot HSE06": -86.1}, "its_own_crystal's_part_of_that_meV_per_cation": {"r²SCAN+rVV10": -4.3, "r²SCAN": -42.5, "PBEsol": -63.4, "LDA": -35.8, "one-shot HSE06": -90.5}, "coverage": "5.17 × (H2O taken up) per nm²", "energy_of_the_change_from_the_bare_film_eV": {"for": "each (H2O taken up)", "r²SCAN+rVV10": -1.001, "r²SCAN": -0.865, "PBEsol": -0.799, "LDA": -1.1, "one-shot HSE06": -0.677, "methods_agree_on_the_sign": "yes"}}, "r²SCAN+rVV10_stress": {"about": "The film's stress beyond its crystal's, as the mean of its two faces. It's positive where a face would shrink, and x is along the cell's first axis.", "surface_stress_N_per_m": {"xx": 2.53, "yy": 2.71, "xy": -0.16}}, "levels_eV": {"the_top's_vacuum_over_the_bottom's": {"r²SCAN+rVV10": -0.01, "r²SCAN": -0.01, "PBEsol": -0.01, "LDA": -0.01}, "about_the_edges": "Against the vacuum beside each face. The film's own edges are its last filled and first empty levels, wherever in the film they lie. The crystal's edges are those of the bulk, placed by the mean potential at the middle layers' cations, so they leave out surface states and confinement.", "the_film's_own_edges": {"r²SCAN+rVV10": {"top": {"ionisation_energy": 6.57, "electron_affinity": 3.92}, "bottom": {"ionisation_energy": 6.58, "electron_affinity": 3.93}, "gap": 2.65}, "one-shot HSE06": {"top": {"ionisation_energy": 7.27, "electron_affinity": 3.09}, "bottom": {"ionisation_energy": 7.28, "electron_affinity": 3.1}, "gap": 4.18}}, "the_crystal's_edges": {"r²SCAN+rVV10": {"top": {"ionisation_energy": 6.64, "electron_affinity": 4.09}, "bottom": {"ionisation_energy": 6.64, "electron_affinity": 4.1}, "gap": 2.54}, "one-shot HSE06": {"top": {"ionisation_energy": 7.34, "electron_affinity": 3.28}, "bottom": {"ionisation_energy": 7.34, "electron_affinity": 3.29}, "gap": 4.06}}, "change_in_the_crystal's_ionisation_energy_from_the_bare_film_as_the_faces'_mean": {"r²SCAN+rVV10": -1.1, "one-shot HSE06": -1.1, "methods_agree_on_the_sign": "yes"}}, "r²SCAN+rVV10_structure": {"about": "Coordinations are Hoppe's effective ones, with their weighted bond lengths. An anion's charge is Bader's, with its hydrogens'. A face's anions are those down to 1.2 Å under its outer layer of cations.", "space_group_within_0.05_A": "P-1", "its_cut_leaves_two_like_faces": true, "the_crystal": {"coordination": 6.0, "bond_A": 1.945, "bader_charge_e": 2.36, "anions": ["8 O on 3 cations at 1.95 Å, -1.18 e"]}, "layers_of_cations_from_the_top": {"coordination": [5.4, 5.9, 5.9, 5.4], "bond_A": [1.939, 1.944, 1.944, 1.939], "bader_charge_e": [2.33, 2.36, 2.36, 2.33]}, "spacings_between_them_A": [3.528, 3.5, 3.528], "their_changes_from_the_crystal's_percent": [0.5, -0.3, 0.5], "each_face's_anions_and_any_foreign_ones_inside": {"top": ["2 O on 2 cations at 1.87 Å, -1.11 e", "6 O on 3 cations at 1.97 Å, -1.19 e", "2 OH2 on 1 cation at 2.30 Å, +0.03 e"], "bottom": ["2 O on 2 cations at 1.87 Å, -1.11 e", "6 O on 3 cations at 1.97 Å, -1.19 e", "2 OH2 on 1 cation at 2.30 Å, +0.03 e"]}, "cell_A": [[7.549, 0.0, 0.0], [1.887, 5.125, 0.0], [0.0, 0.0, 29.8]], "fractional_positions": {"H": "0.5655 0.2827 0.7654; 0.0664 0.2810 0.7654; 0.7653 0.1471 0.7471; 0.2664 0.1467 0.7470; 0.1199 0.3017 0.2530; 0.6212 0.3011 0.2529; 0.3199 0.1670 0.2347; 0.8211 0.1648 0.2346", "O": "0.6770 0.3173 0.7561; 0.1777 0.3165 0.7560; 0.0226 0.8753 0.7159; 0.5224 0.8754 0.7159; 0.8851 0.4500 0.6919; 0.3851 0.4501 0.6919; 0.7054 0.1680 0.6655; 0.2053 0.1680 0.6654; 0.0682 0.7267 0.6369; 0.5684 0.7267 0.6368; 0.9587 0.1551 0.5982; 0.4589 0.1551 0.5982; 0.3167 0.7286 0.5686; 0.8167 0.7286 0.5685; 0.1386 0.4403 0.5492; 0.6386 0.4403 0.5492; 0.9969 0.0106 0.5191; 0.4967 0.0106 0.5191; 0.8894 0.4374 0.4809; 0.3893 0.4374 0.4809; 0.7476 0.0076 0.4508; 0.2476 0.0076 0.4508; 0.5694 0.7194 0.4314; 0.0694 0.7194 0.4314; 0.9273 0.2928 0.4018; 0.4275 0.2928 0.4018; 0.8177 0.7214 0.3631; 0.3179 0.7214 0.3631; 0.1807 0.2802 0.3345; 0.6806 0.2802 0.3345; 0.0008 0.9981 0.3081; 0.5008 0.9982 0.3081; 0.8636 0.5728 0.2841; 0.3633 0.5729 0.2841; 0.2085 0.1317 0.2440; 0.7093 0.1307 0.2439", "Ti": "0.1107 0.5492 0.6900; 0.6107 0.5492 0.6900; 0.9754 0.0919 0.6642; 0.4753 0.0920 0.6642; 0.0472 0.8055 0.5718; 0.5472 0.8054 0.5717; 0.9071 0.3661 0.5457; 0.4071 0.3661 0.5457; 0.9791 0.0818 0.4543; 0.4790 0.0818 0.4543; 0.8389 0.6425 0.4282; 0.3389 0.6425 0.4282; 0.9106 0.3561 0.3358; 0.4106 0.3562 0.3357; 0.7753 0.8988 0.3100; 0.2752 0.8989 0.3100"}}, "run_times": ["a crystal's r²SCAN+rVV10 relaxation in VASP, with steps from PET-MAD, 2 runs (6 atoms): 218 to 370 s each on 8 vCPUs (AMD EPYC, Intel Xeon).", "a search of the faces with the learned potential PET-MAD, 7 runs (24 to 60 atoms): 86 to 546 s each on 16 vCPUs (AMD EPYC, Intel Xeon).", "a film's r²SCAN+rVV10 relaxation in VASP, with steps from PET-MAD, 7 runs (24 to 60 atoms): 481 to 1,636 s each on 16 vCPUs (AMD EPYC, Intel Xeon).", "relaxations with the learned potential PET-MAD, 3 runs (24 to 60 atoms): 19 to 48 s each on 8 vCPUs (AMD EPYC).", "a film's single points in VASP, in r²SCAN+rVV10, r²SCAN, PBEsol and the LDA, with Bader's charges by critic2, 2 runs (24 to 60 atoms): 494 to 1,820 s each on 16 vCPUs (AMD EPYC, Intel Xeon).", "a film's one-shot HSE06 single point in VASP, after one in r²SCAN+rVV10, 2 runs (24 to 60 atoms): 247 to 4,988 s each on 16 vCPUs (AMD EPYC, Intel Xeon).", "a crystal's single points in VASP, in r²SCAN+rVV10, r²SCAN, PBEsol and the LDA, with Bader's charges by critic2, 4 runs (6 to 12 atoms): 102 to 302 s each on 8 vCPUs (AMD EPYC, Intel Xeon).", "a crystal's one-shot HSE06 single point in VASP, after one in r²SCAN+rVV10, 4 runs (6 to 12 atoms): 72 to 351 s each on 8 vCPUs (AMD EPYC, Intel Xeon).", "a film's HSE06 single point in VASP, after one in r²SCAN+rVV10 (24 atoms): 4,934 s on 16 vCPUs (AMD EPYC).", "a crystal's HSE06 single point in VASP, after one in r²SCAN+rVV10 (6 atoms): 1,306 s on 16 vCPUs (AMD EPYC).", "a molecule's r²SCAN+rVV10 relaxation in VASP, and its single points in the other functionals (3 atoms): 457 s on 16 vCPUs (AMD EPYC)."]}